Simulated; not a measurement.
{"formula": "Al2SbAs", "space_group": "P-4m2", "property": "vacancy", "of": {"defect": "Al vacancy", "charge": 0}, "method": {"name": "r²SCAN+rVV10 supercell, relaxed in a fixed cell", "program": "dft", "known_error": "In 25 pure metals the vacancy's energy was 0.3 eV from the measured one on average and up to 1.1 eV off, and five vacancies other than O's in compounds with a gap were 0.2 to 1.1 eV too low; no alloy or metallic compound was checked, and of magnetic compounds only two oxides, whose O vacancies were 0.3 and 0.9 eV too high."}, "notes": ["It is in a supercell of 64 atoms that repeats every 11.8 Å.", "In the compound the chemical potential of Al is at most its element's, and wherever it is lower, the vacancy costs less by as much.", "This functional tends to spread holes that may really be localised, with a distortion and a deep level, and no starting structure was made to localise a single one.", "Only the neutral defect was calculated, though in a crystal with a gap a charged one may cost less.", "The values leave out spin–orbit coupling.", "The remaining notes are on the crystal's structure and ground state.", "Without spin–orbit coupling, a narrow gap in r²SCAN+rVV10 of a compound of Sb, Te, Hg or Tl can be too wide as well as too narrow.", "With spin–orbit coupling a gap in r²SCAN+rVV10 is usually too narrow, so it needn't be nearer the real one than the gap without."], "caution": "Some of these results are doubtful; see the notes after them.", "structure": {"cell": {"a": 4.177, "c": 5.92}, "sites": [["Al", "2g", 0, 0.5, 0.2692], ["Sb", "1a", 0, 0, 0], ["As", "1c", 0.5, 0.5, 0.5]], "relaxed_in": "r²SCAN+rVV10", "starting_structure": "an ordered model of a disordered alloy, made by putting other elements into a structure from the Materials Project or the Crystallography Open Database and relaxing it with the learned potential PET-OMat"}, "values": {"formation_energy_with_its_atom_put_in_its_element_eV": 3.29, "the_same_with_no_atom_moved_eV": 3.91, "element_as": "fcc Al (space group Fm-3m)", "change_of_net_moment_muB": null}, "ground_state": {"method": "r²SCAN+rVV10", "program": "dft", "energy_above_hull_meV_per_atom": 37, "magnetic_order": "none"}, "notes_on_the_results": {"notes": ["The energy with no atom moved is rough, since it adds the gain by relaxing as found on the relaxation's coarser k-points.", "Relaxing moves the nearest atoms: 2 As by 0.08 Å inwards; 2 Sb by 0.42 Å inwards. The only distance that shortens by 0.4 Å or more, to under 3.6 Å, is Sb–Sb, from 4.18 to 3.17 Å.", "It has no moment in this cell, where both spins share an odd number of electrons equally, though a lone vacancy would have at least one unpaired. The crystal's gap in r²SCAN+rVV10 is 1.03 eV, and the vacancy leaves 2.0 empty states in it, about 0.4 eV above the valence band, and 1.0 holes in the valence band or near it.", "The final run's finer k-points raised the vacancy's energy by 0.18 eV, which is included. A learned potential (PET-OMat) gave DFT its first guess, and found no other low minimum by pushing the atoms around this vacancy. From the undistorted crystal, DFT reached the same energy. Three further starting structures for DFT had a new bond between two of the vacancy's anions. Those gave no clearly lower form."]}, "run_times": {"this_property": ["The learned potential PET-OMat, relaxations of a supercell with a vacancy (63 atoms, 1 defect position): 36 s on 16 vCPUs (Intel Xeon).", "r²SCAN+rVV10 relaxation in a fixed cell, 6 runs (4 k-points): from 27 s (63 atoms, 6 steps) to 45 s (63 atoms, 8 steps) on 16 vCPUs (AMD EPYC), summing to 3.5 min.", "r²SCAN+rVV10 single point, 12 runs (63 atoms): from 20 s (4 k-points, spin-polarised) to 51 s (3×3×3 k-mesh) on 16 vCPUs (AMD EPYC), summing to 6.6 min.", "r²SCAN+rVV10 single point (4 atoms, 432 k-points): 8 s on 4 vCPUs (AMD EPYC).", "Together these used 2.9 vCPU-hours.", "Its runs, timed or not, include those on the perfect crystal, but not any shared ones behind its element's energy."]}}